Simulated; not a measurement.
{"formula": "Tl2WOF5", "space_group": "I4mm", "property": "relaxed structure and formation energy", "method": {"name": "r²SCAN+U+rVV10 (U = 3 eV on W)", "program": "dft", "known_error": "On oxides and halides with a U in our tests, it missed measured formation enthalpies by 0.03 eV per atom and volumes by 2% on average; but in 131 F-rich crystals, r²SCAN+rVV10, mostly without a U, made every volume smaller than the measured one, by 6% on average. Its competing phases and elements may have used any of our builds. Put on one zero, their energies agreed within 0.13 meV per atom in nine of ten, but about one magnetic run in fifty ended in another state."}, "notes": ["A learned potential took the relaxation's first steps, and DFT finished it. No distortion of lower symmetry was looked for, except any that an order of spins or orbitals brings, so the crystal may be unstable against one.", "The values with spin–orbit coupling rest on a further run, with no atom moved and the spins started along c. All the others leave it out.", "The hull is built from a list of measured and predicted phases of these elements, in the same method. Most of those were relaxed by a learned potential and then loosely by DFT, which in a few left the potential's cell as it was.", "The energies of the metals with a U, and of O₂, F₂ and Cl₂, each have a shift that is fitted to measured formation enthalpies.", "In our tests on fluorides of Cr and Co, the method favoured the metal's higher valence by about 0.2 eV per metal atom, which bears on the energy above the hull.", "A label such as F1 counts that element's sites, in the structure's order.", "The formation energy is relative to hcp Tl, W's fitted energy, O₂'s fitted energy and F₂'s fitted energy.", "Our list of phases has no other structure of this formula, so none was compared.", "The formation energy isn't corrected for spin–orbit coupling.", "The magnetic orders were compared without spin–orbit coupling, which is strong on W, and can change which is lowest.", "r²SCAN+U+rVV10 can choose the wrong magnetic order, or give one to a crystal that really has none.", "A U can give moments to a compound with one d electron that really has none, as it does the metal SrVO₃, and VO₂, whose ions really pair."], "caution": "Some of these results are doubtful; see the notes after them.", "structure": {"cell": {"a": 5.986, "c": 8.796}, "sites": [["Tl", "4b", 0, 0.5, 0], ["W", "2a", 0, 0, 0.2528], ["O", "2a", 0, 0, 0.45], ["F", "2a", 0, 0, 0.0225], ["F", "8c", 0.2302, 0.2302, 0.2236]], "relaxed_in": "r²SCAN+U+rVV10 (U = 3 eV on W)", "before_relaxation": {"source": "a calculated one from the Alexandria database", "space_group": "I4mm", "cell": {"a": 6.225, "c": 9.398}, "sites": [["Tl", "4b", 0, 0.5, 0], ["W", "2a", 0, 0, 0.2374], ["O", "2a", 0, 0, 0.4273], ["F", "2a", 0, 0, 0.0188], ["F", "8c", 0.2258, 0.2258, 0.2101]]}}, "values": {"formation_energy_eV_per_atom": -2.349, "energy_above_hull_meV_per_atom": 7, "band_gap_eV": 2.79, "gap_is_direct": false, "least_direct_gap_eV": 2.91, "density_g_per_cm3": 7.41, "volume_Å3_per_atom": 17.51, "magnetic_order": "ferromagnetic", "kind_of_order_is_decided_in_this_method": false, "net_moment_μB_per_formula_unit": 1.0, "band_gap_with_spin_orbit_eV": 2.59, "dimensions_of_bonding": 3, "is_polar": true, "nearest_neighbours_Å": {"W–O": 1.73, "W–F": 1.97, "Tl–F": 2.89}, "neighbours": {"Tl": "10 F (4 at 2.89, 2 at 3.00 and 4 at 3.23 Å)", "W": "1 O at 1.73 Å and 5 F (4 at 1.97 and 1 at 2.03 Å) [WOF₅ octahedron, uneven bonds, angles 82 to 98°]", "O": "1 W at 1.73 Å", "F1": "1 W at 2.03 Å and 4 Tl at 3.00 Å", "F2": "1 W at 1.97 Å and 4 Tl (2 at 2.89 and 2 at 3.23 Å)"}, "shortest_distances_of_other_pairs_Å": {"Tl–O": 3.03, "Tl–W": 3.7}, "lowest_mixture_of_other_formulas": [{"formula": "Tl2WO2F4", "space_group": "C2", "share_of_atoms": 0.5, "formation_energy_eV_per_atom": -2.302, "structure_is_from": "our own calculations"}, {"formula": "Tl2WF6", "space_group": "P2_1/c", "share_of_atoms": 0.5, "formation_energy_eV_per_atom": -2.41, "structure_is_from": "Alexandria"}], "energy_above_that_mixture_meV_per_atom": 7}, "notes_on_the_results": {"notes": ["The lowest orders that were compared lie within 1 meV per magnetic atom of each other, so in this method the crystal would order only below about 10 K, if at all, unless other pairs of spins couple more strongly.", "Through its 10 F, Tl shares faces with 6 Tl and 2 W, edges with 2 W, and corners with 10 Tl. Through its 1 O and 5 F, W shares faces with 4 Tl, and edges with 4 Tl.", "The crystal's strongest bonds, judged by their lengths, formed layers before its relaxation, and now form a three-dimensional network. A bond that joins them, Tl–F, has shortened from 3.51 to 3.23 Å.", "The relaxed crystal is itself among the listed phases, one from Alexandria.", "The magnetic order is undecided, since the lowest states are too close to rank with confidence.", "The gap depends on the order: in r²SCAN+U+rVV10 and on the same k-points, another state, with opposed spins and no net moment, has a gap that is 0.12 eV wider.", "Occupations of the d shells' natural orbitals, out of 1 for each spin, with U = 3 eV on W: W, majority 0.99, 0.37, 0.32 × 2, 0.28 and minority 0.35, 0.28 × 2, 0.27, 0.16.", "The electrons with a U may settle in several states, and this is the lowest that a search found in this cell.", "The band gap is indirect, from the zone-boundary point k = (0.5, 0.5, 0.5) to the zone-boundary point k = (0, 0, 1). Both edges of the gap belong to the majority spin. The least direct gap within one spin lies at the zone-boundary point k = (0, 0, 1). Here k is in the reciprocal axes of the conventional cell.", "The gap in r²SCAN+U+rVV10 may be too narrow, but a U on Mo or W can also open a gap in a crystal that is really a metal."]}, "run_times": {"relaxation_and_ground_state": ["The learned potential PET-MAD, first guess at the structure, which DFT may not use (9 atoms): 16 s on 4 vCPUs (Intel Xeon).", "r²SCAN+U+rVV10 single point, 9 runs: from 6 s (9 atoms, 75 k-points, spin-polarised) to 17 s (18 atoms, 32 k-points, spin-polarised, light settings) on 4 vCPUs, summing to 1.7 min.", "r²SCAN+U+rVV10 single point (18 atoms, 32 k-points, spin-polarised, light settings): 6 s on 16 vCPUs (AMD EPYC).", "r²SCAN+U+rVV10 search for the lowest filling of the orbitals, 2 runs (9 atoms, 16 k-points, spin-polarised, light settings): 10 to 21 s each on 4 vCPUs (AMD EPYC).", "r²SCAN+U+rVV10 relaxation, 4 runs (spin-polarised): from 10 s (9 atoms, 432 k-points, 2 steps) to 24 s (18 atoms, 216 k-points, 2 steps) on 16 vCPUs, summing to 63 s.", "r²SCAN+U+rVV10 single point with band energies, 2 runs (9 atoms, 432 k-points, spin-polarised): 9 s (bands at 24 k-points) and 13 s (bands at 60 k-points) on 16 vCPUs (AMD EPYC).", "r²SCAN+U+rVV10 single point with band energies (9 atoms, 75 k-points, bands at 13 k-points, spin-polarised): 12 s on 4 vCPUs (AMD EPYC).", "r²SCAN+U+rVV10+SOC single point with band energies, 2 runs (9 atoms, 75 k-points): 9 s (bands at 13 k-points) and 14 s (with a search for the band edges over many further k-points) on 16 vCPUs (AMD EPYC).", "Together these used 41 vCPU-minutes."]}}